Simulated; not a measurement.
{"material": "amorphous SiO₂/largely crystalline HfO₂ with an oxide layer of 50% Ca and 50% Sn", "family": "dipole layers between amorphous silica and largely crystalline hafnia", "design": {"dopant": "Sn", "codopant": "Ca", "share": 50}, "added_cations_1e14_per_cm2": {"Ca": 3.63, "Sn": 3.63}, "method": "Learned potentials made this structure. NEP89 quenched the two films, and PET-MAD relaxed them, and then, with every mass set to 25 u, melted the middle of the stack at 5000 K, held it at 3200 K for 4.5 ps, cooled it to 1400 K in 9 ps and then to 100 K, and relaxed it. r²SCAN at 500 eV (PAW, Γ point, dipole correction) then relaxed it for up to 12 steps, towards 0.12 eV/Å. Atoms tagged 0 stayed where the potentials put them, and those tagged 2 moved as one body. The undoped stacks' and crystalline oxides' values were calculated beforehand in the DFT code, with the same PAW files. A threshold shift is the vacuum step of a blank, which is the same stack with a layer of HfO₂, less this stack's.", "check_against_measurements": "This method missed its check: for six elements, differences between mean shifts were 0.32 V off, where 0.25 was allowed and predicting no change gives 0.44. That supports a large change's direction, and not its size. The other quantities are unchecked. No measured shift was compared for Ca. No measured shift was compared for Sn.", "limits": "There is no silicon channel, gate metal or fixed charge, and the layer was put at the interface by hand. The potentials have no explicit long-range electrostatics. PET-MAD's energies favour large dipoles more than r²SCAN's do, so it probably exaggerates differences between layers. The slab's free faces can set its gap. The melt's height is fixed by an assumed volume for each oxide, which the added thickness mostly repeats.", "note": "This is one small glass. Its step scatters from glass to glass by 0.6 to 1.2 V, depending on the layer, so only the mean of many is a prediction. A state's shares are as the DFT code divides it among the atoms, and another division would give other shares.", "zero_of_the_shifts": "The blank only adds HfO₂ to HfO₂, which should shift nothing, yet its vacuum step lies 0.26 ± 0.05 V from that of the stack with no layer, for an unknown cause. So the zero of these shifts is unsure by about that much, and those from the blank were mostly more negative than the measured ones.", "threshold_shift_of_all_cells_V": {"mean": -0.522, "standard_error": 0.074, "cells": 123, "mean_from_the_stack_with_no_layer": -0.273}, "r2SCAN": {"vacuum_step_hafnia_less_silica_eV": -0.793, "slab_gap_eV": 1.423, "highest_filled_state_shares": {"Si": 0.0, "O": 0.95, "Hf": 0.05, "Ca": 0.0, "Sn": 0.0}, "lowest_empty_state_shares": {"Si": 0.02, "O": 0.54, "Hf": 0.02, "Ca": 0.01, "Sn": 0.42}, "threshold_shift_V": -0.168, "largest_force_left_eV_per_angstrom": 0.286, "dopants": {"Ca": {"effective_coordination_number": 4.69, "oxygen_bond_angstrom": 2.32, "share_of_its_oxygens_on_Si": 0.28, "share_of_its_oxygens_on_Hf": 0.67}, "Sn": {"effective_coordination_number": 4.68, "oxygen_bond_angstrom": 2.019, "share_of_its_oxygens_on_Si": 0.47, "share_of_its_oxygens_on_Hf": 0.53}}, "Si_O_Si_bridges": 43, "oxygens_on_one_Si": 10, "O_O_bonds": 0}, "structure_from_the_learned_potentials": {"cell_angstrom": [10.5, 10.5, 29.0], "elements": "Si O Si O O Si Si O Si O O O O Si O Si O O O O Si O Si O O Si Si Si O O O O Si O O Si O O O Si O O O Si O Si O O O O O O O Si Si O O O O O O O Si Si Si O Si O O Si O O Hf Hf Hf Hf Hf O O O Hf Hf O Hf Hf O O O O O O Hf O O O O O O Hf Hf O Hf O O O O O O Hf O O O Hf O Hf O Hf Hf O O O O O Hf O Hf O O O O O Hf Hf O Hf Hf O O O O O O O O O O Ca Sn Ca Ca O O Sn Sn O O O Ca O O Sn O O O", "tags": "11110010100100000000010111100001010100101010001010110011000111111111001122212222211122112112121211111212111212122212112122121212122112212111212211111111111111111111", "positions_angstrom": [[6.986, 4.751, 9.134], [5.747, 2.37, 11.693], [1.013, 0.622, 11.932], [9.935, 0.481, 12.319], [0.617, 8.298, 5.767], [5.634, 7.336, 8.448], [4.739, 3.151, 10.733], [6.863, 6.361, 8.898], [10.227, 7.431, 11.261], [8.092, 10.269, 7.844], [0.619, 5.64, 5.903], [4.843, 7.774, 9.762], [3.835, 1.949, 5.277], [0.667, 4.243, 6.733], [4.625, 6.351, 7.622], [8.202, 0.136, 6.249], [4.425, 3.103, 7.518], [7.179, 9.641, 5.437], [0.771, 4.534, 8.332], [8.822, 2.155, 8.478], [4.677, 1.736, 8.357], [5.585, 4.197, 9.788], [8.435, 2.931, 7.111], [2.536, 8.884, 9.41], [6.702, 7.105, 14.455], [3.234, 9.128, 12.97], [2.719, 3.108, 12.837], [1.352, 7.004, 6.363], [7.817, 1.752, 6.126], [5.42, 7.312, 5.276], [9.778, 3.491, 6.411], [10.482, 8.706, 10.247], [3.579, 0.453, 5.92], [8.337, 2.545, 12.122], [2.006, 3.444, 6.3], [3.283, 7.691, 10.199], [9.753, 10.49, 5.769], [1.272, 7.04, 7.997], [3.282, 8.047, 11.749], [5.799, 8.831, 5.842], [1.855, 10.036, 12.839], [2.869, 7.014, 5.815], [1.582, 2.1, 12.244], [7.788, 0.97, 8.892], [6.238, 1.427, 8.681], [0.658, 9.84, 6.265], [8.119, 4.454, 10.256], [2.009, 0.063, 5.71], [1.849, 4.319, 13.564], [0.725, 9.852, 7.874], [8.055, 0.541, 10.419], [7.325, 0.33, 13.045], [3.978, 0.544, 7.498], [3.627, 3.347, 6.123], [0.203, 4.216, 13.614], [1.199, 0.434, 10.32], [5.976, 8.555, 7.435], [4.214, 4.76, 5.524], [7.401, 4.099, 7.634], [3.571, 2.477, 17.139], [10.45, 6.198, 10.177], [3.992, 2.046, 9.775], [8.55, 4.106, 11.781], [1.15, 5.92, 9.165], [8.393, 0.929, 11.983], [3.56, 3.829, 11.623], [1.074, 9.577, 9.437], [10.136, 4.333, 12.079], [4.566, 9.791, 5.359], [4.319, 6.324, 6.019], [8.676, 7.417, 11.79], [2.583, 6.223, 9.93], [6.898, 4.424, 22.193], [9.486, 2.671, 23.291], [4.235, 9.673, 23.284], [4.392, 4.63, 17.056], [9.488, 9.67, 23.289], [8.339, 0.924, 23.717], [5.489, 6.172, 21.708], [2.767, 6.173, 21.904], [1.652, 4.424, 22.195], [5.478, 6.484, 19.651], [5.047, 6.438, 17.75], [2.737, 2.849, 19.06], [9.485, 6.17, 23.29], [5.529, 4.427, 23.668], [0.628, 7.325, 12.564], [4.477, 3.994, 19.252], [0.279, 7.926, 23.657], [9.441, 8.031, 15.008], [6.796, 4.758, 20.003], [1.652, 7.924, 22.187], [4.511, 10.091, 12.833], [8.337, 4.424, 23.719], [0.573, 6.903, 17.27], [0.278, 4.419, 23.665], [9.37, 8.576, 19.102], [0.877, 2.491, 18.081], [0.614, 9.758, 19.198], [4.333, 0.584, 17.376], [6.437, 4.051, 17.407], [6.901, 7.919, 22.189], [1.388, 7.92, 19.938], [2.765, 2.676, 21.907], [2.542, 4.976, 17.884], [3.704, 2.28, 13.798], [4.364, 5.389, 15.28], [0.24, 2.666, 21.709], [6.107, 2.669, 19.301], [8.019, 6.17, 21.897], [6.862, 7.907, 20.046], [5.486, 2.682, 21.708], [6.902, 0.924, 22.189], [2.764, 9.674, 21.896], [7.155, 0.721, 16.062], [5.528, 0.925, 23.656], [7.688, 9.721, 19.224], [4.073, 9.616, 19.909], [8.339, 7.917, 23.717], [1.621, 4.214, 20.131], [8.014, 2.675, 21.902], [3.088, 7.927, 23.714], [8.703, 1.81, 16.29], [4.235, 2.675, 23.294], [6.362, 2.1, 14.812], [1.649, 0.923, 22.19], [0.271, 9.787, 17.223], [3.088, 0.922, 23.715], [2.847, 9.967, 18.342], [0.237, 9.675, 21.704], [5.529, 7.924, 23.66], [10.135, 2.492, 19.595], [9.507, 8.121, 17.013], [3.088, 4.427, 23.724], [4.237, 6.174, 23.293], [1.148, 6.011, 18.959], [5.488, 9.669, 21.701], [5.504, 9.574, 18.572], [7.775, 9.491, 17.159], [4.27, 1.384, 19.462], [0.244, 6.169, 21.71], [6.882, 0.896, 20.149], [0.279, 0.919, 23.663], [8.011, 9.671, 21.907], [6.198, 1.444, 17.636], [8.25, 2.936, 18.982], [1.229, 7.107, 14.66], [8.531, 6.805, 13.668], [5.995, 8.003, 16.429], [8.073, 3.54, 14.934], [8.053, 6.6, 17.353], [4.015, 7.695, 20.118], [5.422, 1.256, 13.291], [8.077, 4.889, 18.351], [10.009, 5.485, 14.435], [5.25, 10.204, 15.858], [3.315, 8.118, 14.251], [0.327, 1.487, 16.107], [9.941, 4.89, 19.036], [9.461, 0.583, 19.46], [4.88, 6.372, 13.571], [7.759, 4.93, 12.964], [10.253, 2.939, 14.452], [1.516, 1.054, 20.103]]}, "structure_after_r2SCAN": {"cell_angstrom": [10.5, 10.5, 29.0], "elements": "Si O Si O O Si Si O Si O O O O Si O Si O O O O Si O Si O O Si Si Si O O O O Si O O Si O O O Si O O O Si O Si O O O O O O O Si Si O O O O O O O Si Si Si O Si O O Si O O Hf Hf Hf Hf Hf O O O Hf Hf O Hf Hf O O O O O O Hf O O O O O O Hf Hf O Hf O O O O O O Hf O O O Hf O Hf O Hf Hf O O O O O Hf O Hf O O O O O Hf Hf O Hf Hf O O O O O O O O O O Ca Sn Ca Ca O O Sn Sn O O O Ca O O Sn O O O", "tags": "11110010100100000000010111100001010100101010001010110011000111111111001122212222211122112112121211111212111212122212112122121212122112212111212211111111111111111111", "positions_angstrom": [[6.956, 4.748, 9.092], [5.702, 2.339, 11.653], [0.943, 0.773, 11.8], [9.914, 0.595, 12.306], [0.617, 8.298, 5.767], [5.634, 7.336, 8.448], [4.728, 3.158, 10.7], [6.863, 6.361, 8.898], [10.158, 7.542, 11.106], [8.092, 10.269, 7.844], [0.619, 5.64, 5.903], [4.791, 7.773, 9.745], [3.835, 1.949, 5.277], [0.667, 4.243, 6.733], [4.625, 6.351, 7.622], [8.202, 0.136, 6.249], [4.425, 3.103, 7.518], [7.179, 9.641, 5.437], [0.771, 4.534, 8.332], [8.822, 2.155, 8.478], [4.677, 1.736, 8.357], [5.562, 4.211, 9.763], [8.435, 2.931, 7.111], [2.416, 8.869, 9.733], [6.408, 7.489, 13.914], [3.215, 9.322, 12.771], [2.639, 3.235, 12.735], [1.352, 7.004, 6.363], [7.817, 1.752, 6.126], [5.42, 7.312, 5.276], [9.778, 3.491, 6.411], [10.288, 8.832, 10.114], [3.579, 0.453, 5.92], [8.292, 2.64, 12.094], [2.006, 3.444, 6.3], [3.257, 7.595, 10.208], [9.753, 10.49, 5.769], [1.272, 7.04, 7.997], [3.486, 7.822, 11.868], [5.799, 8.831, 5.842], [1.829, 10.125, 12.629], [2.869, 7.014, 5.815], [1.512, 2.246, 12.083], [7.788, 0.97, 8.892], [6.238, 1.427, 8.681], [0.658, 9.84, 6.265], [8.101, 4.458, 10.178], [2.009, 0.063, 5.71], [1.785, 4.494, 13.375], [0.725, 9.852, 7.874], [8.0, 0.579, 10.457], [7.374, 0.457, 13.195], [3.978, 0.544, 7.498], [3.627, 3.347, 6.123], [0.143, 4.437, 13.451], [1.098, 0.543, 10.208], [5.976, 8.555, 7.435], [4.214, 4.76, 5.524], [7.401, 4.099, 7.634], [3.482, 2.848, 16.673], [10.4, 6.285, 10.078], [3.956, 2.062, 9.759], [8.485, 4.183, 11.708], [1.116, 5.913, 9.139], [8.352, 1.029, 12.001], [3.593, 3.922, 11.591], [0.992, 9.625, 9.435], [10.057, 4.495, 11.933], [4.566, 9.791, 5.359], [4.319, 6.324, 6.019], [8.602, 7.515, 11.585], [2.554, 6.159, 9.946], [6.859, 4.812, 21.635], [9.447, 3.058, 22.734], [4.196, 10.061, 22.726], [4.289, 4.929, 16.594], [9.449, 10.058, 22.731], [8.3, 1.312, 23.159], [5.45, 6.559, 21.151], [2.729, 6.561, 21.346], [1.613, 4.812, 21.638], [5.368, 6.839, 19.109], [4.99, 6.764, 17.15], [2.665, 3.104, 18.624], [9.446, 6.557, 22.733], [5.49, 4.814, 23.11], [0.661, 7.515, 12.336], [4.418, 4.348, 18.642], [0.24, 8.314, 23.1], [9.185, 8.287, 14.613], [6.714, 5.133, 19.467], [1.613, 8.312, 21.63], [4.487, 10.192, 12.401], [8.299, 4.812, 23.162], [0.433, 7.231, 16.791], [0.24, 4.807, 23.108], [9.301, 8.941, 18.658], [0.84, 2.877, 17.609], [0.563, 10.129, 18.723], [4.314, 0.986, 16.828], [6.44, 4.442, 16.832], [6.862, 8.306, 21.632], [1.347, 8.312, 19.38], [2.726, 3.064, 21.35], [2.499, 5.52, 17.271], [3.492, 2.285, 13.723], [4.177, 5.444, 14.582], [0.202, 3.054, 21.152], [6.088, 2.997, 18.719], [7.98, 6.557, 21.34], [6.765, 8.266, 19.467], [5.447, 3.07, 21.15], [6.863, 1.311, 21.632], [2.726, 10.062, 21.338], [7.244, 0.976, 15.472], [5.489, 1.313, 23.099], [7.631, 10.109, 18.768], [4.009, 9.994, 19.36], [8.3, 8.304, 23.159], [1.64, 4.613, 19.563], [7.975, 3.063, 21.345], [3.05, 8.315, 23.157], [8.717, 2.001, 15.936], [4.197, 3.063, 22.736], [6.31, 2.498, 14.5], [1.61, 1.311, 21.632], [0.212, 10.076, 16.734], [3.049, 1.31, 23.157], [2.804, 10.377, 17.773], [0.198, 10.062, 21.146], [5.49, 8.312, 23.103], [10.045, 2.889, 19.084], [9.392, 8.476, 16.627], [3.049, 4.815, 23.167], [4.198, 6.562, 22.736], [1.107, 6.382, 18.473], [5.449, 10.057, 21.143], [5.419, 9.937, 17.974], [7.708, 9.83, 16.712], [4.26, 1.722, 18.928], [0.205, 6.557, 21.153], [6.837, 1.278, 19.6], [0.24, 1.306, 23.106], [7.972, 10.059, 21.35], [6.174, 1.759, 17.079], [8.19, 3.314, 18.433], [1.038, 7.361, 14.503], [8.379, 6.939, 13.419], [5.982, 8.442, 16.129], [7.972, 3.87, 14.884], [7.924, 6.98, 16.878], [3.937, 8.07, 19.532], [5.254, 1.333, 13.29], [8.008, 5.3, 17.914], [9.936, 5.73, 14.221], [5.152, 10.637, 15.166], [3.319, 8.421, 14.169], [0.367, 1.723, 15.752], [9.892, 5.235, 18.536], [9.426, 0.966, 18.949], [4.571, 6.941, 13.504], [7.652, 5.082, 12.83], [10.18, 3.18, 14.269], [1.529, 1.42, 19.556]]}, "run_times": ["melt and quench of 2 cells with the learned potential PET-MAD, 64 runs (164 atoms): 2,916 to 5,098 s each on 4 vCPUs (AMD EPYC, Intel Xeon).", "r²SCAN relaxation, 128 runs (164 atoms): 119 to 1,020 s each on 16 vCPUs (AMD EPYC, Intel Xeon).", "HSE06 single point, 2 runs (164 atoms): 821 to 843 s each on 16 vCPUs (Intel Xeon)."]}